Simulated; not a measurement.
{"formula": "DyNi2B2", "space_group": "C2/c", "property": "relaxed structure and formation energy", "method": {"name": "r²SCAN", "program": "our DFT code", "known_error": "On compounds of trivalent lanthanides with 4f in the core in our tests, it missed measured volumes by 1.5% and five formation enthalpies by 0.1 eV per atom on average. Its competing phases and elements may have used one too. Put on one zero, their energies agreed within 0.13 meV per atom in nine of ten, but about one magnetic run in fifty ended in another state."}, "notes": ["A learned potential took the relaxation's first steps, and DFT finished it. No distortion of lower symmetry was looked for, except any that an order of spins or orbitals brings, so the crystal may be unstable against one.", "The hull is built from a list of measured and predicted phases of these elements, in the same method. Most of those were relaxed by a learned potential and then loosely by DFT, which in a few left the potential's cell as it was.", "The states at the Fermi level are averaged over about 0.1 eV.", "Dy is calculated as trivalent, with its 4f electrons held in the core, so their moment and levels are left out. Its PAW file is pslibrary's, regenerated with an added f projector that was set by agreement with VASP.", "Holding 4f in the core leaves false steps in formation energy from one lanthanide to the next. The energy above the hull mostly cancels these steps. A frozen 4f shell overstates the lanthanides' contraction. In our r²SCAN tests against measured cells, insulators' volumes were typically 2% too large with Pr or Nd and 1 to 2% too small with Dy to Tm, against 0.5% too large with Y, La or Lu."], "structure": {"cell": {"a": 8.361, "b": 5.254, "c": 6.798, "beta": 126.92}, "sites": [["Dy", "4e", 0, 0.1196, 0.25], ["Ni", "8f", 0.1253, 0.4054, 0.7002], ["B", "8f", 0.1707, 0.326, 0.0259]], "relaxed_in": "r²SCAN", "before_relaxation": {"source": "a calculated one from the Materials Project", "space_group": "C2/c", "cell": {"a": 8.369, "b": 5.242, "c": 6.807, "beta": 126.87}, "sites": [["Dy", "4e", 0, 0.12, 0.25], ["Ni", "8f", 0.125, 0.4047, 0.6997], ["B", "8f", 0.1708, 0.3266, 0.0257]]}}, "values": {"formation_energy_eV_per_atom": -0.61, "energy_above_hull_meV_per_atom": 0, "band_gap_eV": 0.0, "states_at_fermi_level_per_eV_per_atom": 0.44, "unenhanced_sommerfeld_coefficient_mJ_per_K2_per_mol_of_atoms": 1.04, "density_g_per_cm3": 8.39, "volume_Å3_per_atom": 11.94, "magnetic_order_without_4f_moments": "none", "dimensions_of_bonding": 3, "is_polar": false, "nearest_neighbours_Å": {"B–B": 1.76, "Ni–B": 2.01, "Dy–B": 2.69}, "neighbours": {"Dy": "6 B (2 at 2.69, 2 at 2.80 and 2 at 2.85 Å), 10 Ni at 2.80 to 3.31 Å and 4 Dy (2 at 3.62 and 2 at 3.72 Å) [2 more B at 3.29 Å]", "Ni": "4 B (1 at 2.01, 2 at 2.02 and 1 at 2.05 Å), 2 Ni at 2.44 and 2.56 Å and 5 Dy at 2.80 to 3.31 Å [2 more Ni at 3.16 Å]", "B": "1 B at 1.76 Å, 4 Ni (1 at 2.01, 2 at 2.02 and 1 at 2.05 Å) and 3 Dy (1 at 2.69, 1 at 2.80 and 1 at 2.85 Å)"}, "lowest_mixture_of_other_formulas": [{"formula": "Dy2Ni3B6", "space_group": "Cmmm", "share_of_atoms": 0.616, "formation_energy_eV_per_atom": -0.626, "structure_is_from": "the Materials Project"}, {"formula": "Dy3Ni7B2", "space_group": "P6_3/mmc", "share_of_atoms": 0.288, "formation_energy_eV_per_atom": -0.521, "structure_is_from": "the Materials Project"}, {"formula": "DyNi4B", "space_group": "P6/mmm", "share_of_atoms": 0.096, "formation_energy_eV_per_atom": -0.49, "structure_is_from": "the Materials Project"}], "energy_above_that_mixture_meV_per_atom": -27}, "notes_on_the_results": {"notes": ["The formation energy is relative to hcp Dy (taken without spin, though weak 5d moments would lower it by about 20 meV per atom), ferromagnetic fcc Ni and α-rhombohedral B.", "Learned potentials relaxed some other structures of this formula and put them higher, and DFT didn't calculate them. The nearest is in space group I4/mmm, and is estimated to lie about 130 meV per atom higher.", "The relaxed crystal is itself among the listed phases, one from the Materials Project, and the Materials Project or the COD lists a sample in its space group.", "No lower state came from starting with parallel or opposed spins."]}, "run_times": {"relaxation_and_ground_state": ["Our DFT code, r²SCAN single point, 3 runs (10 atoms): from 10 s (294 k-points, light settings) to 14 s (84 k-points, spin-polarised) on 4 vCPUs (AMD EPYC), summing to 37 s.", "Our DFT code, r²SCAN single point, 9 runs: from 8 s (10 atoms, 294 k-points, spin-polarised, light settings) to 24 s (20 atoms, 150 k-points, spin-polarised, light settings) on 16 vCPUs, summing to 1.9 min.", "Our DFT code, r²SCAN relaxation (10 atoms, 336 k-points, 7 steps): 15 s on 16 vCPUs (AMD EPYC).", "Our DFT code, r²SCAN single point with band energies (10 atoms, 384 k-points, bands at 490 k-points): 21 s on 16 vCPUs (Intel Xeon).", "Together these used 43 vCPU-minutes."]}}